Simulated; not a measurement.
{"formula": "WRh3Ga2", "space_group": "P4/mmm", "property": "relaxed structure and formation energy", "method": {"name": "r²SCAN", "program": "dft", "known_error": "On alloys and other crystals with few anions or none in our tests, it missed measured formation enthalpies by 0.05 eV per atom and volumes by 1.5% on average. Its competing phases and elements may have used any of our builds. Put on one zero, their energies agreed within 0.13 meV per atom in nine of ten, but about one magnetic run in fifty ended in another state."}, "notes": ["A learned potential took the relaxation's first steps, and DFT finished it. No distortion of lower symmetry was looked for, except any that an order of spins or orbitals brings, so the crystal may be unstable against one.", "The values with spin–orbit coupling rest on a further run, with no atom moved. All the others leave it out.", "The hull is built from a list of measured and predicted phases of these elements, in the same method. Most of those were relaxed by a learned potential and then loosely by DFT, which in a few left the potential's cell as it was.", "In our tests the cohesive energies of 22 transition metals missed by 0.4 eV per atom on average, and a compound carries its elements' errors in proportion.", "The states at the Fermi level are averaged over about 0.1 eV.", "A label such as Rh1 counts that element's sites, in the structure's order.", "The formation energy is relative to bcc W, fcc Rh and α-Ga.", "Our list of phases has no other structure of this formula, so none was compared."], "values": {"formation_energy_eV_per_atom": -0.521, "energy_above_hull_meV_per_atom": 30, "cohesive_energy_eV_per_atom": 5.52, "band_gap_eV": 0.0, "states_at_fermi_level_per_eV_per_atom": 0.44, "unenhanced_sommerfeld_coefficient_mJ_per_K2_per_mol_of_atoms": 1.03, "density_g_per_cm3": 12.63, "volume_Å3_per_atom": 13.85, "magnetic_order": "none", "formation_energy_with_spin_orbit_eV_per_atom": -0.514, "band_gap_with_spin_orbit_eV": 0.0, "states_at_fermi_level_with_spin_orbit_per_eV_per_atom": 0.45, "dimensions_of_bonding": 3, "is_polar": false, "nearest_neighbours_Å": {"Rh–Ga": 2.59, "W–Rh": 2.74}, "neighbours": {"W": "8 Rh at 2.74 Å and 4 W at 2.85 Å [cuboctahedron]", "Rh1": "8 Ga at 2.59 Å and 4 Rh at 2.85 Å", "Rh2": "4 Ga at 2.59 Å, 4 W at 2.74 Å and 4 Rh at 2.85 Å", "Ga": "8 Rh at 2.59 Å and 4 Ga at 2.85 Å"}, "shortest_distances_of_other_pairs_Å": {"W–Ga": 3.49}, "lowest_mixture_of_other_formulas": [{"formula": "RhGa", "space_group": "Pm-3m", "share_of_atoms": 0.667, "formation_energy_eV_per_atom": -0.727, "structure_is_from": "the Materials Project"}, {"formula": "WRh2", "space_group": "Pnma", "share_of_atoms": 0.25, "formation_energy_eV_per_atom": -0.264, "structure_is_from": "Alexandria"}, {"formula": "W", "share_of_atoms": 0.083}], "energy_above_that_mixture_meV_per_atom": 30}, "structure": {"cell": {"a": 2.851, "c": 10.227}, "sites": [["W", "1a", 0, 0, 0], ["Rh", "1d", 0.5, 0.5, 0.5], ["Rh", "2h", 0.5, 0.5, 0.1819], ["Ga", "2g", 0, 0, 0.3417]], "relaxed_in": "r²SCAN", "before_relaxation": {"source": "a calculated one from the Alexandria database", "space_group": "P4/mmm", "cell": {"a": 2.867, "c": 10.442}, "sites": [["W", "1a", 0, 0, 0], ["Rh", "1d", 0.5, 0.5, 0.5], ["Rh", "2h", 0.5, 0.5, 0.1779], ["Ga", "2g", 0, 0, 0.3412]]}}, "notes_on_the_results": {"notes": ["No lower state came from starting with parallel or opposed spins."]}, "run_times": {"relaxation_and_ground_state": ["The learned potential PET-MAD, first guess at the structure, which DFT may not use (6 atoms): 16 s on 4 vCPUs (AMD EPYC).", "r²SCAN single point, 11 runs: from 6 s (6 atoms, 400 k-points, light settings) to 38 s (12 atoms, 200 k-points, spin-polarised, light settings) on 4 vCPUs (AMD EPYC), summing to 2.7 min.", "r²SCAN relaxation (6 atoms, 486 k-points, 5 steps): 14 s on 4 vCPUs (AMD EPYC).", "r²SCAN single point with band energies (6 atoms, 512 k-points, bands at 256 k-points): 16 s on 4 vCPUs (AMD EPYC).", "r²SCAN single point with density of states (6 atoms, 200 k-points, 1,600-point k-mesh for the density of states): 13 s on 4 vCPUs (AMD EPYC).", "r²SCAN+SOC single point with density of states (6 atoms, 200 k-points, 1,600-point k-mesh for the density of states): 12 s on 16 vCPUs (AMD EPYC).", "Together these used 18 vCPU-minutes."]}}